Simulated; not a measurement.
{"material": "amorphous Si₀.₉Hf₀.₁O₂ on 3C-SiC", "family": "amorphous insulators on silicon, germanium and other cubic channels", "design": {"channel": "3C-SiC", "host": "Si", "guest": "Hf", "share": 0.1, "nitrogen": 0}, "what": "one periodic stack of amorphous Si₀.₉Hf₀.₁O₂ and 3C-SiC(001), with two interfaces", "formula": "Hf3C60O80Si97", "method": "A stack is periodic, with two abrupt interfaces on 3C-SiC(001), and has no native oxide, interlayer, hydrogen or fixed charge. Both of the channel's faces end in Si. The insulator has just enough extra anions to take the electrons of the faces' cut bonds. The insulator was melted and quenched between the faces by the learned potential PET-MAD, with every mass set to 25 u, under restraints that keep the channel whole, its back bonds free of anions, the anions apart and the film unpolarised. Then r²SCAN relaxed it for up to about eight steps at one k-point, with the channel's inner planes held, and lined up the two sides by the potentials at their atoms. The insulator's edges are medians over 6 cells of the glass alone, which PET-MAD quenched and r²SCAN relaxed. They are from PBE0 with 1/ε∞ of exact exchange, in one snapshot of PET-MAD's zero-point and 300 K vibrations. The channel's edges are HSE06's at r²SCAN's lattice, with the valence edge raised as spin–orbit coupling raises r²SCAN's. The code is our DFT code, but for the channel's lattice and spin–orbit shift and the glass's ε∞, which are VASP's.", "check_against_measurements": {"summary": "This method failed its check, against internal photoemission from one group on 12 channels and photoemission from seven groups on silicon. Between channels, a change in the insulator's conduction edge over the channel's valence edge was 0.68 eV off (root mean square), where 0.5 was allowed and predicting no change gives 0.70. A change of insulator was 0.69 eV off for electrons, against 0.64, and 0.87 for holes, against 0.92. Without silica, both were about twice as far off as predicting no change. Against internal photoemission, the conduction edges of insulators other than silica lay 0.5 eV too low on silicon, on average, and 0.5 eV too high on germanium. Barriers for holes were 0.7 eV too high on average, and Al₂O₃'s and HfO₂'s on silicon 0.9 to 2.3 eV too high. Nine of the alloy channels weren't compared, SiGe among them. The channel's gap, which the barrier for electrons subtracts, is unchecked, as are the density, the permittivity and the bonds.", "properties": {}}, "caveats": ["The potential feels no long-range field, and it sets where the ions near the interface end up, and so the interface's dipole. Melting eight pairs again in r²SCAN moved their mean barriers by up to 0.7 eV, and the standard errors leave that out.", "A stack has a gap if r²SCAN gives it over 0.3 eV at its one k-point. The others are averaged in, and the mean is unsound if they are the majority.", "By our own rule, a cell is partly crystallised if its cations' strongest Bragg peak is over half a perfect crystal's. Glassy ones have 0.15 to 0.4 of it, and some lie between.", "The hybrid's gaps of these glasses can miss those of real films by about 2 eV either way. Silica's is 9.9 eV against a measured 8.9 (Afanas'ev and Stesmans, 2000)."], "against_photoemission": "This very pair wasn't compared. In the check's SiO₂ on 3C-SiC, the insulator's conduction edge over the channel's valence edge is within 0.1 eV of one group's measured value, and the barrier for holes is 1.09 eV above what follows from that group's gap of the insulator. This design may miss by another amount.", "this_stack": {"electron_barrier_ev": 3.529, "hole_barrier_ev": 3.381, "r2scan_gap_at_one_k_point_ev": 2.682}, "mean_of_all_stacks": {"electron_barrier_ev": 3.286, "hole_barrier_ev": 3.625, "percent_with_a_gap": 100.0}, "partly_crystallised": false, "strongest_bragg_peak_of_the_cations": 0.399, "mean_atom_of_the_channel_faces": {"bonds_to_insulator_anions": 2.0, "bonds_to_insulator_cations": 0.0, "bonds_along_the_face": 0.0, "share_with_under_four_bonds": 0.0}, "largest_force_left_ev_angstrom": 0.085, "quench_ps": 13.8, "structure_from_learned_potential": {"lattice_angstrom": [[8.708, 4.354, 0.0], [-4.354, 8.708, 0.0], [0.0, 0.0, 33.143]], "sites_fractional": [["Si", 0.0273, 0.0033, 0.3991], ["Si", 0.301, 0.1009, 0.3877], ["Si", 0.2113, 0.4036, 0.3897], ["Si", 0.4828, 0.497, 0.3895], ["Si", 0.3983, 0.7998, 0.388], ["Si", 0.6687, 0.8962, 0.3931], ["Si", 0.5746, 0.1954, 0.3963], ["Si", 0.9362, 0.302, 0.3958], ["Si", 0.7653, 0.5783, 0.3992], ["Si", 0.125, 0.7038, 0.3993], ["C", 0.252, 0.2527, 0.3576], ["C", 0.3489, 0.9498, 0.3572], ["C", 0.4451, 0.6482, 0.3575], ["C", 0.5464, 0.3456, 0.3609], ["C", 0.6439, 0.0529, 0.3614], ["C", 0.7487, 0.7447, 0.3658], ["C", 0.8476, 0.4445, 0.3649], ["C", 0.9565, 0.1454, 0.3633], ["C", 0.0519, 0.8472, 0.3656], ["C", 0.1504, 0.5566, 0.3617], ["Si", 0.1, 0.1988, 0.3275], ["Si", 0.1965, 0.8981, 0.3279], ["Si", 0.2962, 0.6007, 0.3266], ["Si", 0.4011, 0.2995, 0.3265], ["Si", 0.4996, 0.0015, 0.3267], ["Si", 0.6001, 0.698, 0.3281], ["Si", 0.7, 0.3957, 0.3293], ["Si", 0.8008, 0.1, 0.3301], ["Si", 0.9002, 0.7984, 0.3315], ["Si", 0.9978, 0.5026, 0.3297], ["C", 0.15, 0.05, 0.2956], ["C", 0.45, 0.15, 0.2956], ["C", 0.35, 0.45, 0.2956], ["C", 0.65, 0.55, 0.2956], ["C", 0.55, 0.85, 0.2956], ["C", 0.85, 0.95, 0.2956], ["C", 0.75, 0.25, 0.2956], ["C", 0.05, 0.35, 0.2956], ["C", 0.95, 0.65, 0.2956], ["C", 0.25, 0.75, 0.2956], ["Si", 0.0, 0.0, 0.2627], ["Si", 0.3, 0.1, 0.2627], ["Si", 0.2, 0.4, 0.2627], ["Si", 0.5, 0.5, 0.2627], ["Si", 0.4, 0.8, 0.2627], ["Si", 0.7, 0.9, 0.2627], ["Si", 0.6, 0.2, 0.2627], ["Si", 0.9, 0.3, 0.2627], ["Si", 0.8, 0.6, 0.2627], ["Si", 0.1, 0.7, 0.2627], ["C", 0.25, 0.25, 0.2299], ["C", 0.35, 0.95, 0.2299], ["C", 0.45, 0.65, 0.2299], ["C", 0.55, 0.35, 0.2299], ["C", 0.65, 0.05, 0.2299], ["C", 0.75, 0.75, 0.2299], ["C", 0.85, 0.45, 0.2299], ["C", 0.95, 0.15, 0.2299], ["C", 0.05, 0.85, 0.2299], ["C", 0.15, 0.55, 0.2299], ["Si", 0.1, 0.2, 0.1971], ["Si", 0.2, 0.9, 0.1971], ["Si", 0.3, 0.6, 0.1971], ["Si", 0.4, 0.3, 0.1971], ["Si", 0.5, 1.0, 0.1971], ["Si", 0.6, 0.7, 0.1971], ["Si", 0.7, 0.4, 0.1971], ["Si", 0.8, 0.1, 0.1971], ["Si", 0.9, 0.8, 0.1971], ["Si", 1.0, 0.5, 0.1971], ["C", 0.15, 0.05, 0.1642], ["C", 0.45, 0.15, 0.1642], ["C", 0.35, 0.45, 0.1642], ["C", 0.65, 0.55, 0.1642], ["C", 0.55, 0.85, 0.1642], ["C", 0.85, 0.95, 0.1642], ["C", 0.75, 0.25, 0.1642], ["C", 0.05, 0.35, 0.1642], ["C", 0.95, 0.65, 0.1642], ["C", 0.25, 0.75, 0.1642], ["Si", 0.0, 0.0, 0.1314], ["Si", 0.3, 0.1, 0.1314], ["Si", 0.2, 0.4, 0.1314], ["Si", 0.5, 0.5, 0.1314], ["Si", 0.4, 0.8, 0.1314], ["Si", 0.7, 0.9, 0.1314], ["Si", 0.6, 0.2, 0.1314], ["Si", 0.9, 0.3, 0.1314], ["Si", 0.8, 0.6, 0.1314], ["Si", 0.1, 0.7, 0.1314], ["C", 0.25, 0.25, 0.0985], ["C", 0.35, 0.95, 0.0985], ["C", 0.45, 0.65, 0.0985], ["C", 0.55, 0.35, 0.0985], ["C", 0.65, 0.05, 0.0985], ["C", 0.75, 0.75, 0.0985], ["C", 0.85, 0.45, 0.0985], ["C", 0.95, 0.15, 0.0985], ["C", 0.05, 0.85, 0.0985], ["C", 0.15, 0.55, 0.0985], ["Si", 0.1036, 0.2047, 0.0643], ["Si", 0.1991, 0.9053, 0.0669], ["Si", 0.2963, 0.6038, 0.0672], ["Si", 0.3985, 0.3004, 0.0628], ["Si", 0.501, 0.0014, 0.065], ["Si", 0.6014, 0.699, 0.0679], ["Si", 0.6976, 0.3958, 0.0649], ["Si", 0.7985, 0.0997, 0.0653], ["Si", 0.8994, 0.8013, 0.0672], ["Si", 0.0007, 0.5018, 0.0656], ["C", 0.1525, 0.0531, 0.0321], ["C", 0.4514, 0.1487, 0.0264], ["C", 0.3415, 0.4592, 0.0325], ["C", 0.6497, 0.5513, 0.0349], ["C", 0.5526, 0.8454, 0.0355], ["C", 0.8515, 0.9483, 0.0339], ["C", 0.746, 0.2455, 0.0296], ["C", 0.0552, 0.3566, 0.0297], ["C", 0.9473, 0.6541, 0.0345], ["C", 0.2475, 0.7558, 0.0357], ["Si", 0.9969, 0.0081, 0.0016], ["Si", 0.303, 0.0726, 0.9963], ["Si", 0.1919, 0.4437, 0.9953], ["Si", 0.4916, 0.5262, 0.0052], ["Si", 0.4011, 0.7969, 0.005], ["Si", 0.7059, 0.8804, 0.0032], ["Si", 0.6134, 0.1673, 0.991], ["Si", 0.9005, 0.3013, 0.0005], ["Si", 0.8008, 0.5952, 0.0025], ["Si", 0.0923, 0.7238, 0.0042], ["O", 0.3304, 0.0154, 0.5527], ["Si", 0.4757, 0.0716, 0.6896], ["O", 0.8749, 0.7893, 0.576], ["O", 0.3875, 0.051, 0.8899], ["O", 0.4464, 0.662, 0.979], ["O", 0.1089, 0.6506, 0.5818], ["O", 0.703, 0.7354, 0.8622], ["O", 0.6724, 0.585, 0.5123], ["O", 0.0483, 0.8642, 0.9788], ["O", 0.4615, 0.8602, 0.6064], ["O", 0.3197, 0.464, 0.7096], ["Si", 0.4981, 0.0502, 0.8528], ["O", 0.568, 0.5112, 0.6775], ["Si", 0.0367, 0.7922, 0.5665], ["O", 0.6137, 0.2173, 0.9421], ["O", 0.2045, 0.5276, 0.8758], ["Si", 0.0098, 0.8934, 0.8885], ["O", 0.873, 0.3017, 0.6919], ["O", 0.1074, 0.9233, 0.5882], ["O", 0.7955, 0.0881, 0.4951], ["O", 0.2346, 0.3929, 0.9506], ["O", 0.0305, 0.3403, 0.6254], ["Si", 0.098, 0.1462, 0.771], ["O", 0.5179, 0.2053, 0.8366], ["O", 0.371, 0.6434, 0.5658], ["O", 0.4306, 0.1397, 0.415], ["O", 0.5607, 0.8795, 0.5351], ["Si", 0.5524, 0.3181, 0.8016], ["O", 0.2719, 0.759, 0.4164], ["O", 0.7355, 0.9695, 0.4308], ["Hf", 0.8546, 0.2289, 0.7469], ["O", 0.3574, 0.9256, 0.9776], ["O", 0.9496, 0.1531, 0.9778], ["O", 0.5735, 0.1005, 0.5791], ["O", 0.5235, 0.408, 0.9742], ["O", 0.2335, 0.4129, 0.5772], ["O", 0.5679, 0.3429, 0.6159], ["O", 0.8094, 0.8172, 0.4932], ["O", 0.3988, 0.698, 0.881], ["O", 0.8878, 0.2327, 0.4369], ["Si", 0.6336, 0.4859, 0.633], ["O", 0.062, 0.6677, 0.4436], ["O", 0.1109, 0.7624, 0.896], ["O", 0.8332, 0.5511, 0.4429], ["O", 0.9996, 0.2747, 0.7862], ["Hf", 0.5695, 0.5895, 0.8685], ["O", 0.1074, 0.0236, 0.8965], ["O", 0.796, 0.206, 0.6194], ["O", 0.2206, 0.7765, 0.8272], ["O", 0.3476, 0.4494, 0.4154], ["Si", 0.8363, 0.9531, 0.4687], ["Si", 0.7672, 0.2266, 0.4695], ["O", 0.4317, 0.2256, 0.7006], ["Si", 0.7716, 0.8825, 0.8707], ["Si", 0.4015, 0.869, 0.7216], ["O", 0.6369, 0.2428, 0.4396], ["Si", 0.2747, 0.9112, 0.8028], ["O", 0.3526, 0.9574, 0.6813], ["O", 0.65, 0.9951, 0.8653], ["O", 0.6803, 0.2654, 0.7748], ["O", 0.5779, 0.4667, 0.8224], ["Si", 0.4189, 0.5768, 0.6884], ["O", 0.775, 0.3538, 0.4994], ["O", 0.2143, 0.2594, 0.8841], ["Si", 0.8783, 0.3268, 0.6438], ["O", 0.5967, 0.6236, 0.6053], ["O", 0.9426, 0.5638, 0.5103], ["O", 0.175, 0.047, 0.8038], ["O", 0.2035, 0.5666, 0.5093], ["O", 0.9778, 0.0668, 0.7452], ["O", 0.9195, 0.901, 0.8456], ["O", 0.4179, 0.3381, 0.7737], ["O", 0.2548, 0.1392, 0.9541], ["O", 0.4448, 0.7106, 0.7161], ["Si", 0.1467, 0.2863, 0.595], ["O", 0.6579, 0.0112, 0.9771], ["O", 0.862, 0.8921, 0.9138], ["O", 0.2066, 0.2218, 0.7407], ["O", 0.8492, 0.4503, 0.9788], ["O", 0.5911, 0.0933, 0.6558], ["Si", 0.4804, 0.9677, 0.5681], ["O", 0.24, 0.1616, 0.6155], ["Si", 0.0713, 0.6523, 0.4924], ["Si", 0.3401, 0.314, 0.7316], ["O", 0.4352, 0.405, 0.8995], ["O", 0.9786, 0.9528, 0.4438], ["O", 0.0783, 0.3632, 0.4155], ["O", 0.0714, 0.7973, 0.5176], ["O", 0.0983, 0.1816, 0.558], ["Si", 0.2363, 0.6933, 0.8702], ["O", 0.1353, 0.5921, 0.9778], ["O", 0.1728, 0.0633, 0.4155], ["O", 0.4271, 0.9523, 0.819], ["O", 0.5307, 0.9787, 0.7288], ["O", 0.7977, 0.4712, 0.6345], ["Si", 0.6306, 0.1866, 0.617], ["O", 0.7499, 0.7373, 0.9791], ["O", 0.2862, 0.8691, 0.756], ["O", 0.3592, 0.6358, 0.6456], ["Hf", 0.7142, 0.7534, 0.5412], ["Si", 0.1944, 0.0584, 0.5777], ["Si", 0.8001, 0.514, 0.49], ["O", 0.6738, 0.477, 0.909], ["Si", 0.2651, 0.403, 0.9025], ["O", 0.5294, 0.8399, 0.4147], ["Si", 0.2274, 0.5646, 0.558], ["Si", 0.2423, 0.1125, 0.9056], ["O", 0.6097, 0.5483, 0.416], ["Si", 0.4412, 0.6955, 0.6068], ["Si", 0.5689, 0.3714, 0.929]]}, "structure_after_r2scan": {"lattice_angstrom": [[8.708, 4.354, 0.0], [-4.354, 8.708, 0.0], [0.0, 0.0, 33.143]], "sites_fractional": [["Si", 0.0287, 0.0041, 0.3985], ["Si", 0.3025, 0.1007, 0.3876], ["Si", 0.2121, 0.4034, 0.3897], ["Si", 0.4848, 0.4969, 0.3896], ["Si", 0.3991, 0.7998, 0.3874], ["Si", 0.6708, 0.8949, 0.3939], ["Si", 0.5756, 0.1959, 0.3964], ["Si", 0.9365, 0.3019, 0.395], ["Si", 0.7679, 0.5799, 0.3983], ["Si", 0.1264, 0.7034, 0.3995], ["C", 0.2528, 0.2526, 0.3577], ["C", 0.3501, 0.95, 0.357], ["C", 0.4462, 0.6475, 0.3575], ["C", 0.5472, 0.3454, 0.3609], ["C", 0.6468, 0.0524, 0.3623], ["C", 0.749, 0.745, 0.3656], ["C", 0.8486, 0.4448, 0.3646], ["C", 0.9573, 0.1455, 0.3629], ["C", 0.0518, 0.8466, 0.3658], ["C", 0.1511, 0.5566, 0.3618], ["Si", 0.1009, 0.199, 0.3275], ["Si", 0.1973, 0.8982, 0.328], ["Si", 0.2969, 0.6009, 0.3268], ["Si", 0.4016, 0.2995, 0.3267], ["Si", 0.5011, 0.0018, 0.327], ["Si", 0.6005, 0.6981, 0.3282], ["Si", 0.7002, 0.3961, 0.3293], ["Si", 0.8016, 0.0999, 0.3302], ["Si", 0.9004, 0.7985, 0.3315], ["Si", 0.9986, 0.5026, 0.3298], ["C", 0.15, 0.05, 0.2956], ["C", 0.45, 0.15, 0.2956], ["C", 0.35, 0.45, 0.2956], ["C", 0.65, 0.55, 0.2956], ["C", 0.55, 0.85, 0.2956], ["C", 0.85, 0.95, 0.2956], ["C", 0.75, 0.25, 0.2956], ["C", 0.05, 0.35, 0.2956], ["C", 0.95, 0.65, 0.2956], ["C", 0.25, 0.75, 0.2956], ["Si", 0.0, 0.0, 0.2627], ["Si", 0.3, 0.1, 0.2627], ["Si", 0.2, 0.4, 0.2627], ["Si", 0.5, 0.5, 0.2627], ["Si", 0.4, 0.8, 0.2627], ["Si", 0.7, 0.9, 0.2627], ["Si", 0.6, 0.2, 0.2627], ["Si", 0.9, 0.3, 0.2627], ["Si", 0.8, 0.6, 0.2627], ["Si", 0.1, 0.7, 0.2627], ["C", 0.25, 0.25, 0.2299], ["C", 0.35, 0.95, 0.2299], ["C", 0.45, 0.65, 0.2299], ["C", 0.55, 0.35, 0.2299], ["C", 0.65, 0.05, 0.2299], ["C", 0.75, 0.75, 0.2299], ["C", 0.85, 0.45, 0.2299], ["C", 0.95, 0.15, 0.2299], ["C", 0.05, 0.85, 0.2299], ["C", 0.15, 0.55, 0.2299], ["Si", 0.1, 0.2, 0.1971], ["Si", 0.2, 0.9, 0.1971], ["Si", 0.3, 0.6, 0.1971], ["Si", 0.4, 0.3, 0.1971], ["Si", 0.5, 1.0, 0.1971], ["Si", 0.6, 0.7, 0.1971], ["Si", 0.7, 0.4, 0.1971], ["Si", 0.8, 0.1, 0.1971], ["Si", 0.9, 0.8, 0.1971], ["Si", 1.0, 0.5, 0.1971], ["C", 0.15, 0.05, 0.1642], ["C", 0.45, 0.15, 0.1642], ["C", 0.35, 0.45, 0.1642], ["C", 0.65, 0.55, 0.1642], ["C", 0.55, 0.85, 0.1642], ["C", 0.85, 0.95, 0.1642], ["C", 0.75, 0.25, 0.1642], ["C", 0.05, 0.35, 0.1642], ["C", 0.95, 0.65, 0.1642], ["C", 0.25, 0.75, 0.1642], ["Si", 0.0, 0.0, 0.1314], ["Si", 0.3, 0.1, 0.1314], ["Si", 0.2, 0.4, 0.1314], ["Si", 0.5, 0.5, 0.1314], ["Si", 0.4, 0.8, 0.1314], ["Si", 0.7, 0.9, 0.1314], ["Si", 0.6, 0.2, 0.1314], ["Si", 0.9, 0.3, 0.1314], ["Si", 0.8, 0.6, 0.1314], ["Si", 0.1, 0.7, 0.1314], ["C", 0.25, 0.25, 0.0985], ["C", 0.35, 0.95, 0.0985], ["C", 0.45, 0.65, 0.0985], ["C", 0.55, 0.35, 0.0985], ["C", 0.65, 0.05, 0.0985], ["C", 0.75, 0.75, 0.0985], ["C", 0.85, 0.45, 0.0985], ["C", 0.95, 0.15, 0.0985], ["C", 0.05, 0.85, 0.0985], ["C", 0.15, 0.55, 0.0985], ["Si", 0.1039, 0.2043, 0.0642], ["Si", 0.1993, 0.9047, 0.0668], ["Si", 0.2963, 0.6032, 0.0671], ["Si", 0.399, 0.3004, 0.0628], ["Si", 0.5012, 0.0009, 0.0649], ["Si", 0.6013, 0.6987, 0.0677], ["Si", 0.6977, 0.3958, 0.0648], ["Si", 0.7988, 0.0994, 0.0653], ["Si", 0.8996, 0.8009, 0.067], ["Si", 0.0012, 0.5016, 0.0654], ["C", 0.1532, 0.0529, 0.0321], ["C", 0.4524, 0.1489, 0.0267], ["C", 0.342, 0.4585, 0.0324], ["C", 0.6495, 0.5509, 0.0347], ["C", 0.5525, 0.8449, 0.0355], ["C", 0.8516, 0.9478, 0.034], ["C", 0.7466, 0.2453, 0.0299], ["C", 0.0563, 0.356, 0.0295], ["C", 0.9474, 0.6539, 0.0345], ["C", 0.2476, 0.7551, 0.0357], ["Si", 0.9975, 0.0071, 0.0019], ["Si", 0.3046, 0.0732, 0.9969], ["Si", 0.1933, 0.4427, 0.9952], ["Si", 0.4917, 0.5256, 0.0051], ["Si", 0.4011, 0.7967, 0.0051], ["Si", 0.7057, 0.88, 0.0034], ["Si", 0.6149, 0.1667, 0.9919], ["Si", 0.9011, 0.3007, 0.0007], ["Si", 0.8009, 0.5952, 0.0026], ["Si", 0.0928, 0.7222, 0.0042], ["O", 0.3539, 0.005, 0.5549], ["Si", 0.5123, 0.0591, 0.6929], ["O", 0.8983, 0.7804, 0.5796], ["O", 0.3992, 0.0529, 0.8911], ["O", 0.4462, 0.6618, 0.9792], ["O", 0.1294, 0.6381, 0.5834], ["O", 0.7171, 0.7313, 0.8631], ["O", 0.6825, 0.593, 0.5113], ["O", 0.0496, 0.8632, 0.9793], ["O", 0.4838, 0.8469, 0.6079], ["O", 0.3495, 0.4494, 0.7096], ["Si", 0.5137, 0.0491, 0.8551], ["O", 0.5979, 0.5083, 0.6789], ["Si", 0.0592, 0.7825, 0.5694], ["O", 0.6199, 0.2175, 0.943], ["O", 0.215, 0.5264, 0.8747], ["Si", 0.0228, 0.8912, 0.8892], ["O", 0.8989, 0.2997, 0.6927], ["O", 0.1337, 0.9111, 0.5916], ["O", 0.7976, 0.0936, 0.4952], ["O", 0.2385, 0.3952, 0.95], ["O", 0.0578, 0.3335, 0.6264], ["Si", 0.1218, 0.1441, 0.7705], ["O", 0.542, 0.203, 0.839], ["O", 0.3896, 0.6335, 0.566], ["O", 0.4317, 0.1401, 0.4148], ["O", 0.5877, 0.8762, 0.5377], ["Si", 0.5746, 0.3143, 0.8036], ["O", 0.2733, 0.7598, 0.4158], ["O", 0.733, 0.9558, 0.4341], ["Hf", 0.8791, 0.2325, 0.7483], ["O", 0.3574, 0.926, 0.9779], ["O", 0.9499, 0.1524, 0.9783], ["O", 0.5939, 0.0913, 0.5835], ["O", 0.5225, 0.4079, 0.9738], ["O", 0.2557, 0.4013, 0.5763], ["O", 0.5943, 0.3317, 0.6198], ["O", 0.8359, 0.8263, 0.4978], ["O", 0.4118, 0.6954, 0.8816], ["O", 0.8865, 0.2334, 0.436], ["Si", 0.66, 0.478, 0.6342], ["O", 0.0712, 0.6669, 0.4451], ["O", 0.1255, 0.7615, 0.8963], ["O", 0.839, 0.562, 0.4421], ["O", 0.0309, 0.2791, 0.7848], ["Hf", 0.5827, 0.5867, 0.8694], ["O", 0.1195, 0.0224, 0.8963], ["O", 0.8244, 0.1989, 0.6204], ["O", 0.2362, 0.7757, 0.8275], ["O", 0.3486, 0.4498, 0.4151], ["Si", 0.8417, 0.9572, 0.47], ["Si", 0.7685, 0.2305, 0.4691], ["O", 0.4704, 0.2129, 0.7046], ["Si", 0.7852, 0.8781, 0.8722], ["Si", 0.4283, 0.8588, 0.7233], ["O", 0.637, 0.2429, 0.4398], ["Si", 0.2945, 0.9094, 0.8036], ["O", 0.3858, 0.9503, 0.6831], ["O", 0.6626, 0.99, 0.8687], ["O", 0.7051, 0.2639, 0.7771], ["O", 0.5964, 0.4652, 0.8231], ["Si", 0.4452, 0.5662, 0.6891], ["O", 0.7815, 0.3598, 0.498], ["O", 0.2244, 0.2587, 0.8838], ["Si", 0.9053, 0.3216, 0.6444], ["O", 0.6181, 0.6102, 0.6051], ["O", 0.9492, 0.5678, 0.5108], ["O", 0.1945, 0.0447, 0.8038], ["O", 0.2129, 0.5572, 0.5099], ["O", 0.9956, 0.0667, 0.7465], ["O", 0.9314, 0.899, 0.8465], ["O", 0.4387, 0.328, 0.7758], ["O", 0.2602, 0.1421, 0.9545], ["O", 0.4638, 0.699, 0.7176], ["Si", 0.1709, 0.2759, 0.5955], ["O", 0.6583, 0.0109, 0.9774], ["O", 0.8763, 0.8868, 0.9148], ["O", 0.2339, 0.2092, 0.7392], ["O", 0.849, 0.4495, 0.9795], ["O", 0.6288, 0.082, 0.6596], ["Si", 0.5033, 0.9586, 0.5708], ["O", 0.2643, 0.1533, 0.6169], ["Si", 0.084, 0.6503, 0.4935], ["Si", 0.369, 0.3018, 0.7327], ["O", 0.4435, 0.4044, 0.8992], ["O", 0.9792, 0.9585, 0.4434], ["O", 0.0782, 0.3628, 0.415], ["O", 0.0937, 0.791, 0.5205], ["O", 0.1199, 0.1678, 0.5598], ["Si", 0.2498, 0.6917, 0.8704], ["O", 0.1348, 0.5904, 0.9779], ["O", 0.1744, 0.0624, 0.415], ["O", 0.445, 0.9523, 0.8206], ["O", 0.5623, 0.9615, 0.7315], ["O", 0.8243, 0.465, 0.6345], ["Si", 0.6592, 0.1766, 0.6201], ["O", 0.7498, 0.7371, 0.9792], ["O", 0.3114, 0.8653, 0.7571], ["O", 0.3842, 0.6217, 0.6462], ["Hf", 0.7394, 0.7498, 0.5433], ["Si", 0.2178, 0.0469, 0.5799], ["Si", 0.8079, 0.5199, 0.4887], ["O", 0.6819, 0.4758, 0.9104], ["Si", 0.2731, 0.4029, 0.9024], ["O", 0.5294, 0.8391, 0.414], ["Si", 0.2455, 0.5545, 0.5581], ["Si", 0.2525, 0.1134, 0.9062], ["O", 0.6142, 0.5448, 0.4158], ["Si", 0.4628, 0.6822, 0.6069], ["Si", 0.5749, 0.3703, 0.9297]]}, "definitions": "The barrier for holes is the channel's valence edge less the insulator's, and that for electrons is the insulator's conduction edge less the channel's. By our own rule, the glass's valence edge passes over one filled level for every 20 anions, which in oxides usually puts it 0.2 to 0.7 eV under the highest, and with nitrogen can put it further. Its conduction edge passes over up to as many empty levels that are spread over fewer than ten atoms.", "run_times": ["r²SCAN and HSE06 on the channel's crystal in our DFT code (8 atoms): 9 s on 16 vCPUs (AMD EPYC).", "melt, quench and vibrations of the glass with PET-MAD, 6 runs (114 atoms): 2,569 to 2,647 s each on 4 vCPUs (AMD EPYC).", "r²SCAN relaxation of the glass in our DFT code, 6 runs (114 atoms): 123 to 323 s each on 16 vCPUs (AMD EPYC, Intel Xeon).", "levels of the glass in our DFT code, once with HSE06 and twice with dielectric-dependent PBE0, 6 runs (114 atoms): 223 to 369 s each on 16 vCPUs (AMD EPYC, Intel Xeon).", "melt and quench of the insulator on the channel with PET-MAD, 10 runs (240 atoms): 1,076 to 1,495 s each on 16 vCPUs (AMD EPYC).", "r²SCAN relaxation of the stack in our DFT code, 10 runs (240 atoms): 80 to 265 s each on 16 vCPUs (AMD EPYC, Intel Xeon)."]}